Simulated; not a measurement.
{"formula": "ZrAsP", "space_group": "Pnma", "property": "electric field gradients and quadrupole couplings", "method": {"name": "r²SCAN", "program": "dft", "known_error": "In our tests on 74 crystals, 83 quadrupole couplings of various elements lay typically 10% from the measured ones, and within 25% four times in five, though small ones can be far off."}, "notes": ["The gradients are for atoms at rest. Vzz is the tensor's principal value of largest size. A coupling is the size of eQVzz/h, for the isotope's tabulated quadrupole moment Q (Stone, IAEA, INDC(NDS)-0833, 2021)."], "caution": "Some of these results are doubtful; see the notes after them.", "structure": {"cell": {"a": 6.673, "b": 3.621, "c": 9.016}, "sites": [["Zr", "4c", 0.2153, 0.25, 0.1603], ["As", "4c", 0.1208, 0.25, 0.4571], ["P", "4c", 0.0906, 0.25, 0.8475]], "relaxed_in": "r²SCAN", "starting_structure": "a calculated one from the Open Quantum Materials Database"}, "values": {"sites": {"Zr": {"Vzz_1e21_V_per_m2": 1.51, "asymmetry": 0.25, "isotope": "91Zr", "quadrupole_coupling_size_MHz": 6.44, "highest_NQR_line_MHz": 1.91}, "As": {"Vzz_1e21_V_per_m2": -23.1, "asymmetry": 0.1, "Vzz_axis": "at 88° to its shortest bond (to As)", "isotope": "75As", "quadrupole_coupling_size_MHz": 174, "highest_NQR_line_MHz": 87.1}, "P": {"Vzz_1e21_V_per_m2": -1.79, "asymmetry": 0.9}}}, "ground_state": {"method": "r²SCAN", "program": "dft", "energy_above_hull_meV_per_atom": 54, "magnetic_order": "none"}, "notes_on_the_results": {"notes": ["Among the atoms of As, Vzz lies along 2 different directions.", "By Löwdin's projections, As's p orbital along the axis of Vzz holds 1.35 electrons, and the two across it 1.02 each on average. These counts move charge from anions to cations, so they compare only between sites with like neighbours, and to about 0.03 electron. In our tests such counts followed large changes of a gradient, but not always those of about 10%.", "At Zr and P, a coarser mesh of k-points may change the gradient by up to a quarter, or by 0.04 × 10²¹ V/m² where it is small.", "Where the asymmetry is near 1, Vzz's sign and axis say little."]}, "run_times": {"this_property": ["r²SCAN single point with electric field gradients (12 atoms, 840 k-points): 19 s on 16 vCPUs (Intel Xeon).", "r²SCAN single point with electric field gradients (12 atoms, 396 k-points): 23 s on 4 vCPUs (Intel Xeon).", "r²SCAN single point (12 atoms, 396 k-points): 53 s on 4 vCPUs (Intel Xeon).", "Together these used 10 vCPU-minutes."]}}